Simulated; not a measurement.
{"formula": "Na4AuSn", "space_group": "Fmmm", "property": "optical response and colour of a metal", "method": {"name": "r²SCAN", "program": "dft", "known_error": "In our tests on 21 metals, its reflectance near 633 nm missed the measured one by 4 percentage points in the median, but by 19 to 28 in copper, TiN and AuAl₂, and in an earlier test by 38 in VN."}, "notes": ["The spectrum is that of independent particles, without local fields or spin–orbit coupling. The free electrons' damping isn't calculated, but taken as 0.1 eV. The transitions between bands are smeared by 0.1 eV, and their lifetimes, which would smooth peaks and dips, are left out.", "A reflectance is a flat surface's at normal incidence, and the colour is that of its mirror reflection in daylight. They and ε are means over polarisations. The film is free-standing and has that mean ε, and the sunlight is AM1.5G. The sphere is far smaller than the wavelength, and a value for a range is a mean over photon energy. The dip is the lowest clear local minimum from 390 to 750 nm, and its place is only rough.", "The lowest plasmon is taken as the first energy at which ε₁ rises through zero with an ε₂ under 2, or under 5 if that zero is sharp. The strongest peak of energy loss can lie far higher. Over 8 eV ε₁ often grazes zero, so the plasmon can be many eV wide, and another zero could have counted. Its energy hasn't been tested against measurement."], "structure": {"cell": {"a": 5.434, "b": 9.705, "c": 23.102}, "sites": [["Na", "8h", 0, 0.1641, 0], ["Na", "8i", 0, 0, 0.2956], ["Na", "16m", 0, 0.1679, 0.1356], ["Au", "8f", 0.25, 0.25, 0.25], ["Sn", "8i", 0, 0, 0.435]], "relaxed_in": "r²SCAN", "starting_structure": "a calculated one from the Alexandria database"}, "values": {"unscreened_plasma_energy_of_free_electrons_eV": 3.39, "least_unscreened_plasma_energy_over_polarisations_eV": 2.45, "polarisation_of_plasmon_and_onset": "along a", "lowest_plasmon_eV": 9.04, "interband_onset_eV": null, "reflectance_percent": {"450 nm": 62, "550 nm": 43, "633 nm": 42, "650 nm": 43}, "permittivity_at_633_nm": {"ε1": 2.1, "ε2": 11}, "dip_in_reflectance": {"wavelength_nm": 580, "reflectance_percent": 40}, "interband_ε2": {"0.5 eV": 45, "0.75 eV": 21, "1 eV": 12, "1.25 eV": 11, "1.5 eV": 11, "2 eV": 11, "3 eV": 7.1, "5 eV": 3.0}, "colour_CIELAB": {"L*": 72, "a*": 3, "b*": -16, "C*": 16}, "sunlight_absorbed_by_an_opaque_piece_percent": 46, "daylight_through_a_10_nm_film_percent": 35, "width_of_hyperbolic_range_eV": 0.0, "absorption_of_a_small_sphere_in_water_um2_per_um3": {"400 to 700 nm": 22, "700 to 1350 nm": 11}, "mean_interband_ε2_from_800_to_2500_nm": 17}, "ground_state": {"method": "r²SCAN", "program": "dft", "energy_above_hull_meV_per_atom": 17, "magnetic_order": "none"}, "notes_on_the_results": {"notes": ["The free electrons' plasma energy is 3.39 eV (4.5 along a, 2.8 along b and 2.4 along c). The plasmon is given for light polarised along a, where the crystal conducts best. That polarisation's ε₁ first rises through zero at 2.08 eV, but with an ε₂ of 5.0 that is too damped to count as a plasmon. The lowest zero that is sharp, or has little loss, is the plasmon at 9.04 eV.", "Up to 8 eV, the mean ε₂ of the transitions between bands has a local peak of 16 at 2.6 eV. For light polarised along a, the ε₂ of the transitions between bands is already over 1 at 0.3 eV, the lowest energy that is looked at, so no onset is given. A clear window, in which it stays under 1 just above the plasmon, is looked for only where the plasmon lies under 5 eV.", "At 633 nm, by axis, ε is −2.6 + 5.7i along a, 5.4 + 6.9i along b and 3.4 + 21i along c. Depending on the polarisation, it reflects 46% along a, 29% along b and 52% along c, a contrast of 23 points.", "Between 0.5 and 5 eV, a small sphere of it in water absorbs with its most prominent peak at 2.00 eV, where its cross-section for each volume is 19 μm² per μm³ and ε is −1.8 + 5.3i for the polarisation that absorbs most. By 5 eV that cross-section has risen further, to 139. The sphere's plasmon needs ε₁ near −3.5 and a small ε₂.", "From 1.48 eV to 2.63 eV, ε₁ is negative for one polarisation and positive for another, and that is the widest of several such stretches. But to count as hyperbolic it has to be larger in size than ε₂ in both, and no such range is 0.05 eV wide. Within that stretch it comes nearest at 2.38 eV, where ε is 5.2 + 9.5i along a, 8.4 + 13i along b and −9.9 + 15i along c."]}, "run_times": {"this_property": ["r²SCAN single point with independent-particle optics (12 atoms, 225 k-points, 155 bands, k·p interpolation between the k-points): 4.3 min on 4 vCPUs (Intel Xeon)."]}}